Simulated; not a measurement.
{"formula": "MnPd3", "space_group": "I4/mmm", "property": "magnetic moments under pressure", "method": {"name": "r²SCAN, from cells of slightly less and more volume with the shape and atoms relaxed, at 0 K", "program": "dft", "known_error": "In our tests of r²SCAN on three strongly magnetic metals, the net moment's fall with pressure was within 12% of the measured one in two of them, but three times too small in YFe₂, and in 29 crystals whose d ln m/d ln V was 1 or more, another meta-GGA found no magnetic order in half, and typically differed by a factor of two in the rest."}, "notes": ["The remaining notes are on the crystal's structure and ground state.", "r²SCAN can give a metal moments that are too large, or that the real one lacks, and can choose the wrong order."], "structure": {"cell": {"a": 3.897, "c": 15.656}, "sites": [["Mn", "4e", 0, 0, 0.1243], ["Pd", "4c", 0, 0.5, 0], ["Pd", "4d", 0, 0.5, 0.25], ["Pd", "4e", 0, 0, 0.3749]], "relaxed_in": "r²SCAN", "starting_structure": "a measured one from the Crystallography Open Database"}, "values": {"log_moment_slope_with_log_volume": 0.21, "hydrostatic_bulk_modulus_GPa": 162}, "ground_state": {"method": "r²SCAN", "program": "dft", "energy_above_hull_meV_per_atom": 0, "magnetic_order": "antiferromagnetic"}, "notes_on_the_results": {"notes": ["With 2% less and more volume (steps of 0.02 in ln V), and the shape and atoms relaxed, in the same magnetic order, the pressure changes by +3.41 and −3.06 GPa, which is a bulk modulus of 162 GPa. Each 1% of volume changes a by 0.32% and c by 0.36%.", "The integral of the spin density's size, which is 1.24 μB per atom, changes by −0.44% when squeezed and by +0.41% when stretched, so d ln m/d ln V is 0.21."]}, "run_times": {"this_property": ["r²SCAN relaxation in a fixed cell, 7 runs (16 atoms, 392 k-points, spin-polarised): from 28 s (1 step) to 55 s (3 steps) on 16 vCPUs (AMD EPYC), summing to 4.6 min."]}}